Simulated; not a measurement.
{"formula": "Zr3Ti2Ge3", "space_group": "P6_3/mcm", "property": "relaxed structure and formation energy", "method": {"name": "r²SCAN", "program": "dft", "known_error": "On alloys and other crystals with few anions or none in our tests, it missed measured formation enthalpies by 0.05 eV per atom and volumes by 1.5% on average. Its competing phases and elements may have used any of our builds. Put on one zero, their energies agreed within 0.13 meV per atom in nine of ten, but about one magnetic run in fifty ended in another state."}, "notes": ["A learned potential took the relaxation's first steps, and DFT finished it. No distortion of lower symmetry was looked for, except any that an order of spins or orbitals brings, so the crystal may be unstable against one.", "The hull is built from a list of measured and predicted phases of these elements, in the same method. Most of those were relaxed by a learned potential and then loosely by DFT, which in a few left the potential's cell as it was.", "In our tests the cohesive energies of 22 transition metals missed by 0.4 eV per atom on average, and a compound carries its elements' errors in proportion.", "The states at the Fermi level are averaged over about 0.1 eV.", "The formation energy is relative to ω-Zr (lower in r²SCAN than its usual form), ω-Ti (lower in r²SCAN than its usual form) and diamond Ge.", "Our list of phases has no other structure of this formula, so none was compared."], "structure": {"cell": {"a": 7.882, "c": 5.393}, "sites": [["Zr", "6g", 0.2522, 0, 0.25], ["Ti", "4d", "1/3", "2/3", 0], ["Ge", "6g", 0.604, 0, 0.25]], "relaxed_in": "r²SCAN", "before_relaxation": {"source": "a calculated one from the Open Quantum Materials Database", "space_group": "P6_3/mcm", "cell": {"a": 7.903, "c": 5.392}, "sites": [["Zr", "6g", 0.2509, 0, 0.25], ["Ti", "4d", "1/3", "2/3", 0], ["Ge", "6g", 0.6031, 0, 0.25]]}}, "values": {"formation_energy_eV_per_atom": -0.871, "energy_above_hull_meV_per_atom": 0, "cohesive_energy_eV_per_atom": 5.63, "band_gap_eV": 0.0, "states_at_fermi_level_per_eV_per_atom": 0.46, "unenhanced_sommerfeld_coefficient_mJ_per_K2_per_mol_of_atoms": 1.09, "density_g_per_cm3": 6.72, "volume_Å3_per_atom": 18.14, "magnetic_order": "none", "dimensions_of_bonding": 3, "is_polar": false, "nearest_neighbours_Å": {"Ti–Ti": 2.7, "Zr–Ge": 2.74}, "neighbours": {"Zr": "5 Ge (2 at 2.74, 1 at 2.77 and 2 at 2.93 Å), 4 Ti at 3.29 Å and 6 Zr (4 at 3.35 and 2 at 3.44 Å)", "Ti": "2 Ti at 2.70 Å, 6 Ge at 2.77 Å and 6 Zr at 3.29 Å", "Ge": "5 Zr (2 at 2.74, 1 at 2.77 and 2 at 2.93 Å) and 4 Ti at 2.77 Å"}, "shortest_distances_of_other_pairs_Å": {"Ge–Ge": 3.16}, "lowest_mixture_of_other_formulas": [{"formula": "ZrTiGe", "space_group": "P4/nmm", "share_of_atoms": 0.625, "formation_energy_eV_per_atom": -0.831, "structure_is_from": "our own calculations"}, {"formula": "Zr5Ge4", "space_group": "P4_12_12", "share_of_atoms": 0.25, "formation_energy_eV_per_atom": -0.921, "structure_is_from": "the Materials Project"}, {"formula": "Zr2Ti3Ge4", "space_group": "P2_1/c", "share_of_atoms": 0.125, "formation_energy_eV_per_atom": -0.891, "structure_is_from": "Alexandria"}], "energy_above_that_mixture_meV_per_atom": -10}, "notes_on_the_results": {"notes": ["The relaxed crystal is itself among the listed phases, one from OQMD.", "No lower state came from starting with parallel or opposed spins. The first, coarse run had moments, which died in the relaxation."]}, "run_times": {"relaxation_and_ground_state": ["The learned potential PET-MAD, first guess at the structure, which DFT may not use (16 atoms): 11 s on 4 vCPUs (AMD EPYC).", "r²SCAN single point, 10 runs (16 atoms): from 7 s (175 k-points, light settings) to 31 s (175 k-points, spin-polarised, light settings) on 4 vCPUs, summing to 3.1 min.", "r²SCAN single point, 3 runs (spin-polarised, light settings): from 7 s (16 atoms, 175 k-points) to 54 s (32 atoms, 100 k-points) on 16 vCPUs (AMD EPYC), summing to 94 s.", "r²SCAN relaxation (16 atoms, 175 k-points, spin-polarised, 6 steps): 4 s on one H100 GPU.", "r²SCAN relaxation, 2 runs (16 atoms): 18 s (441 k-points, 4 steps) and 21 s (175 k-points, spin-polarised, 5 steps) on 16 vCPUs (Intel Xeon).", "r²SCAN single point with band energies (16 atoms, 200 k-points, bands at 96 k-points): 3 s on one H100 GPU.", "Together these used 49 vCPU-minutes and 7 s of an H100."]}}